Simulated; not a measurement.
{"formula": "Tb2SiCl2", "space_group": "P-3m1", "property": "point defect", "of": {"defect": "Mg on Tb's site"}, "method": {"name": "HSE06 supercell at one k-point, with the atoms held where r²SCAN+rVV10 left them after a search in PBEsol, and corrected for its size", "program": "VASP 6.6.1, with our DFT code for the band gap and the permittivities, and pydefect 0.10.1 for the correction", "known_error": "Only two deep acceptors' levels were checked, which were 0.06 and 0.13 eV deeper than measured; those tests had no host whose gap r²SCAN closes."}, "notes": ["Charges from +1 to −1 were calculated, in a supercell of 50 atoms whose images lie 10.7 Å apart. There, at one mean-value k-point, away from Γ, VASP relaxed eight defect structures with PBEsol, and then, with r²SCAN+rVV10, the best at each charge that the defect held. A relaxation stops, often at its first step in the second functional, once it is predicted to gain under 4 meV more in the first or 8 meV in the second, and that gain is counted. One that runs out of steps may have up to 50 meV left. The size correction (after Kumagai and Oba) uses a static permittivity of 6 to 36 by axis, from our DFT code's perturbation theory with r²SCAN. That functional gives this crystal next to no gap, so the permittivity is a rough one, from a coarse k-mesh that avoids the points of high symmetry.", "A shallow level's depth isn't the hybrid's own, since the model takes its mass and permittivity from the study in r²SCAN.", "The remaining notes are on the crystal's structure and ground state.", "Tb is calculated as trivalent, with its 4f electrons held in the core, so their moment and levels are left out. Its PAW file is pslibrary's, regenerated with an added f projector that was set by agreement with VASP."], "caution": "Some of these results are doubtful; see the notes after them.", "structure": {"cell": {"a": 4.056, "c": 9.167}, "sites": [["Tb", "2d", "1/3", "2/3", 0.1772], ["Si", "1a", 0, 0, 0], ["Cl", "2d", "1/3", "2/3", 0.6533]], "relaxed_in": "r²SCAN+rVV10", "starting_structure": "a calculated one from the Open Quantum Materials Database"}, "values": {"host_band_gap_eV": 0.19, "stable_charges": [0, -1], "transition_levels": [{"charges": "0/-1", "above_valence_band_eV": 0.03, "below_conduction_band_eV": 0.16, "kind": "shallow acceptor"}]}, "ground_state": {"method": "r²SCAN+rVV10", "program": "our DFT code", "energy_above_hull_meV_per_atom": 0, "magnetic_order_without_4f_moments": "none"}, "notes_on_the_results": {"notes": ["VASP then ran HSE06 on two of the defect's structures and on the perfect cell, with the atoms held. Those are the states that were stable in r²SCAN or might become so, and the hybrid hasn't tested any other charge. The valence-band top is the perfect cell's highest level, moved by r²SCAN's step from its k-point to the true top, and the gap of 0.2 eV is HSE06's by our DFT code. The 4f electrons of Tb are held in the core, so any band edge, level or trapping that they would bring is left out.", "As the Fermi level rises through the gap, the defect's charge goes from 0 to −1. (0/−1) is shallow: no deeper state of its hole was found, and a hydrogen-like model with a calculated band mass of 0.86 free-electron masses binds it by roughly 0.029 eV. No positive state was found to be stable in the gap.", "Counting from the valence-band top, the study from r²SCAN+rVV10's energies, in the same gap, has (0/−1) shallow, about 0.029 eV from the valence-band top by a hydrogen-like model.", "At a charge of −1, it has 3 Si at 2.73 Å and 3 Cl at 2.85 to 2.91 Å, where Tb had 3 Cl at 2.81 Å and 3 Si at 2.85 Å, and lies 0.3 Å off the site.", "In HSE06 some of the charge is in a band at a charge of 0, so that state is left out.", "These further numbers aren't settled. A state at a charge of 0 isn't counted, since some of the charge is in a band. If it is counted, then by HSE06's own states, at 0 and −1, (0/−1) lies 0.00 eV above the valence-band top. The energy of so spread a hole depends on the cell. At its one k-point, the perfect crystal's highest filled level lies 0.22 eV below the valence-band top, and the hole gains up to 0.10 eV by exchange with itself.", "With so narrow a gap in r²SCAN the bands are far from parabolic, so the band mass is rough, and so is a shallow level's depth. Only the nearest neighbours are listed, so longer bonds may be left out.", "In r²SCAN+rVV10 the crystal's bands meet or nearly do, so its step to the valence-band top is rough.", "The remaining notes are on the crystal's structure and ground state.", "The ground state's bands, in r²SCAN+rVV10, touch or overlap only slightly, and that functional can close a real gap."]}, "run_times": {"this_property": ["Our DFT code, r²SCAN single point, 2 runs (5 atoms): 5 s (72 k-points) and 11 s (882 k-points) on 4 vCPUs (Intel Xeon).", "Our DFT code, r²SCAN single point with band energies, 3 runs (5 atoms): from 5 s (196 k-points, bands at 4 k-points) to 18 s (450 k-points, bands at 207 k-points) on 4 vCPUs (Intel Xeon), summing to 30 s.", "Our DFT code, r²SCAN single point with band energies (5 atoms, 450 k-points, bands at 640 k-points): 15 s on 16 vCPUs (Intel Xeon).", "Our DFT code, HSE06 single point (5 atoms, 144 k-points): 20 s on 16 vCPUs (Intel Xeon).", "Our DFT code, HSE06 single point with band energies (5 atoms, 144 k-points, bands at 6 k-points): 51 s on 16 vCPUs (Intel Xeon).", "Our DFT code, r²SCAN DFPT permittivity and Born charges with their ground state (5 atoms, 81 k-points): 1.9 min on 4 vCPUs (Intel Xeon).", "Our DFT code, r²SCAN DFPT Γ-point phonons with their ground state (5 atoms, 81 k-points): 2.8 min on 4 vCPUs (Intel Xeon).", "pydefect, finite-size charge corrections, 8 runs: 2 to 4 s each on 4 vCPUs (AMD EPYC), summing to 23 s.", "Its runs, timed or not, include those on the perfect crystal, and the semilocal search for the defect's structures."]}}